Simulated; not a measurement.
{"material": "amorphous Ti₆₂N₂₆Zn₁₂", "nominal_atomic_percent": {"N": 26.0, "Ti": 62.0, "Zn": 12.0}, "how_its_cells_were_made": "The learned potential PET-MAD-S 1.6 cooled 6 melts of about 100 atoms (starting temperature 2800 to 3200 K) at 65 to 540 K/ps, with its pressure corrected to DFT's, to 45% of their starting temperature, and then to 300 K in a few ps. VASP, in r²SCAN at one k-point, without spin, then relaxed each glass's atoms and volume at 0 K. Springs keep nitrogen atoms from pairing while a cell is hot, so a real melt might lose that nitrogen as gas. So fast a quench leaves more disorder than a real glass has, and the composition may really crystallise or unmix.", "cell": "Number 1 of 6. One cell's values scatter about the glass's.", "atoms_in_the_cell": {"N": 26, "Ti": 62, "Zn": 12}, "structure": {"method": "A learned potential's quench, relaxed in r²SCAN by VASP.", "cubic_cell_side_angstrom": 11.057, "positions_angstrom": {"N": [[5.2, 3.91, 2.5], [10.92, 1.51, 6.51], [2.64, 9.04, 10.04], [1.9, 1.55, 9.58], [10.98, 9.44, 3.33], [7.58, 3.53, 7.35], [6.08, 5.14, 9.1], [4.23, 0.2, 8.83], [7.94, 3.89, 0.32], [3.72, 1.77, 2.11], [1.73, 7.9, 1.82], [9.73, 6.64, 7.83], [10.97, 3.16, 8.98], [5.28, 0.41, 0.33], [5.51, 2.33, 8.18], [1.84, 10.94, 1.91], [1.27, 4.24, 6.47], [7.32, 6.36, 1.55], [7.87, 8.33, 4.79], [3.26, 5.73, 1.28], [4.56, 7.84, 7.1], [10.41, 6.84, 0.93], [3.37, 1.54, 4.98], [1.04, 9.76, 6.96], [3.5, 10.51, 6.55], [3.42, 3.22, 11.03]], "Ti": [[8.59, 2.05, 0.69], [7.16, 3.99, 2.34], [7.2, 5.67, 10.72], [4.28, 1.3, 6.86], [3.36, 7.64, 0.58], [4.92, 2.24, 3.77], [4.36, 9.92, 10.36], [11.05, 9.24, 5.26], [11.01, 1.24, 10.04], [6.94, 10.7, 1.09], [1.21, 5.97, 0.91], [9.31, 7.16, 5.84], [10.04, 6.6, 9.97], [4.18, 5.06, 10.33], [1.49, 3.62, 10.23], [5.19, 2.35, 0.85], [3.78, 2.32, 9.27], [2.72, 8.76, 6.15], [2.84, 3.52, 5.35], [1.41, 9.56, 0.4], [5.45, 4.15, 7.39], [8.96, 9.42, 3.29], [2.29, 1.38, 0.54], [1.1, 6.13, 5.53], [1.29, 2.38, 7.75], [6.52, 9.53, 3.75], [5.16, 9.75, 7.55], [1.68, 0.47, 5.86], [8.08, 5.39, 7.98], [2.31, 10.72, 8.58], [5.98, 8.24, 1.27], [11.04, 3.15, 5.39], [10.94, 7.45, 2.79], [5.67, 7.08, 8.75], [9.42, 0.92, 5.22], [5.33, 4.95, 4.44], [7.58, 6.8, 3.45], [8.25, 9.8, 6.22], [7.69, 1.1, 3.12], [3.12, 7.72, 8.66], [4.1, 10.65, 4.64], [2.58, 6.44, 3.25], [6.39, 7.55, 6.07], [5.98, 0.78, 9.57], [4.08, 10.83, 1.88], [10.57, 10.9, 7.57], [8.39, 8.12, 8.29], [1.99, 9.39, 3.19], [10.92, 0.27, 2.6], [9.62, 4.01, 10.14], [10.93, 4.96, 7.8], [2.16, 1.44, 3.34], [3.18, 3.84, 1.95], [9.41, 5.18, 1.45], [0.29, 7.98, 7.72], [6.94, 3.27, 9.5], [9.46, 2.54, 7.76], [7.92, 3.61, 5.36], [3.88, 6.28, 5.99], [8.72, 7.89, 0.95], [7.14, 1.56, 7.21], [5.2, 5.77, 1.8]], "Zn": [[0.18, 2.91, 1.32], [1.49, 6.09, 9.48], [9.7, 5.23, 4.12], [8.53, 0.37, 9.32], [2.86, 4.65, 7.94], [10.26, 9.42, 9.76], [6.42, 0.52, 5.23], [6.88, 9.19, 10.0], [4.66, 7.82, 3.78], [9.6, 2.84, 3.18], [0.84, 4.46, 3.19], [9.5, 10.57, 0.63]]}}, "density": {"method": "The volume that VASP's r²SCAN gave after the learned potential's quench.", "known_error": "Against 31 measured amorphous metals it was 3% high on average, and its root-mean-square error in a change was 9%.", "g_per_cm3": 5.06}, "resistivity": {"method": "Calculated by the Kubo–Greenwood formula, in r²SCAN without spin, by our plane-wave PAW DFT code, at 500 eV on a shifted 3×3×3 mesh. The formula's delta function is broadened to a half-width of 0.1 eV at 1/e of its height. The conductivity is averaged over the axes. The structure is VASP's relaxed one, with no thermal motion, so the temperature enters only by the Fermi function. Spin–orbit coupling, localisation beyond the cell, and a real sample's impurities, voids and surfaces are left out.", "known_error": "It narrowly missed our bar on 93 measured amorphous metals with under 40% of Mn, Fe and Co. It was about 10% low on average, and the root-mean-square error of the logarithm was 26% (32% among films), against 53% for one constant. By a split made afterwards, the 71 that are based on transition metals give 21% against 28%, with 83% of clearly different pairs in the right order, where our bar is 85%. All ten that measure over 300 µΩ cm came out at 0.4 to 0.7 of that. Only one of the 93 held nitrogen, and none was a boride or phosphide of an early transition metal.", "cautions": ["Some of these results are doubtful; see the notes after them."], "at_300_k_microohm_cm": 224.0, "at_other_broadenings_microohm_cm": {"0.05 eV": 227.0, "0.2 eV": 219.0, "0.4 eV": 207.0}, "notes_on_the_results": {"cautions": ["In this cell, Bragg reflections are stronger than in most of our glasses, and such partial order can lower the resistivity.", "The ten checked alloys that were calculated at over 200 µΩ cm came out at 0.5 to 1.4 of their measured values, and mostly too low."]}}, "density_of_states": {"method": "Our sums over the same levels, in r²SCAN without spin, by our plane-wave PAW DFT code, each broadened by exp(−x²/s²) with s = 0.15 eV, and counting both spins.", "known_error": "It wasn't checked against measurements. A measured Sommerfeld coefficient is larger than the bare one, by the electrons' coupling to vibrations and spins.", "at_the_fermi_level_per_ev_and_atom": 0.73}, "run_times": ["r²SCAN ground state and Kubo–Greenwood sums in our DFT code (100 atoms): 190 s on 16 vCPUs (AMD EPYC)."]}